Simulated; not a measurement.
{"formula": "Eu2BN2I", "space_group": "R-3m", "property": "relaxed structure and formation energy", "method": {"name": "r²SCAN", "program": "dft", "known_error": "On compounds other than oxides and halides in our tests, it missed measured formation enthalpies by 0.06 eV per atom and volumes by 1.6% on average. Its competing phases and elements may have used any of our builds. Put on one zero, their energies agreed within 0.13 meV per atom in nine of ten, but about one magnetic run in fifty ended in another state."}, "notes": ["A learned potential took the relaxation's first steps, and DFT finished it. No distortion of lower symmetry was looked for, except any that an order of spins or orbitals brings, so the crystal may be unstable against one.", "The values with spin–orbit coupling rest on a further run, with no atom moved and the spins started along c. All the others leave it out.", "The hull is built from a list of measured and predicted phases of these elements, in the same method. Most of those were relaxed by a learned potential and then loosely by DFT, which in a few left the potential's cell as it was.", "r²SCAN can make the volume of a compound of divalent Eu 5% too small.", "Its two gaps alone don't show whether spin–orbit coupling has inverted the bands.", "With spin–orbit coupling a gap in r²SCAN is usually too narrow, unless the bands are inverted, so it needn't be nearer the real one than the gap without.", "r²SCAN can choose the wrong magnetic order, or give one to a crystal that really has none."], "caution": "Some of these results are doubtful; see the notes after them.", "values": {"formation_energy_eV_per_atom": -1.464, "energy_above_hull_meV_per_atom": 12, "cohesive_energy_eV_per_atom": 5.03, "band_gap_eV": 0.26, "gap_is_direct": false, "least_direct_gap_eV": 0.39, "density_g_per_cm3": 5.83, "volume_Å3_per_atom": 22.31, "magnetic_order": "ferromagnetic", "kind_of_order_is_decided_in_this_method": false, "net_moment_μB_per_formula_unit": 14.0, "formation_energy_with_spin_orbit_eV_per_atom": -1.458, "band_gap_with_spin_orbit_eV": 0.09, "dimensions_of_bonding": 3, "is_polar": false, "nearest_neighbours_Å": {"B–N": 1.34, "Eu–N": 2.49, "Eu–I": 3.42}, "neighbours": {"Eu": "3 N at 2.49 Å, 3 B at 3.19 Å and 3 I at 3.42 Å", "B": "2 N at 1.34 Å (180° apart)", "N": "1 B at 1.34 Å and 3 Eu at 2.49 Å", "I": "6 Eu at 3.42 Å"}, "lowest_mixture_of_other_formulas": [{"formula": "Eu3B2N4", "space_group": "P2_12_12_1", "share_of_atoms": 0.5, "formation_energy_eV_per_atom": -1.291, "structure_is_by_analogy": true}, {"formula": "Eu3BN2I3", "space_group": "R32", "share_of_atoms": 0.5, "formation_energy_eV_per_atom": -1.622, "structure_is_by_analogy": true}], "energy_above_that_mixture_meV_per_atom": -8}, "measured": ["Measured on Eu2(BN2)I (monoclinic): density 5.57 g/cm³ (X-ray density from lattice parameters)."], "structure": {"cell": {"a": 4.09, "c": 27.723}, "sites": [["Eu", "6c", 0, 0, 0.2561], ["B", "3a", 0, 0, 0], ["N", "6c", 0, 0, 0.0485], ["I", "3b", 0, 0, 0.5]], "relaxed_in": "r²SCAN", "before_relaxation": {"source": "a calculated one from the Open Quantum Materials Database", "space_group": "R-3m", "cell": {"a": 4.042, "c": 27.146}, "sites": [["Eu", "6c", 0, 0, 0.2557], ["B", "3a", 0, 0, 0], ["N", "6c", 0, 0, 0.0496], ["I", "3b", 0, 0, 0.5]]}}, "notes_on_the_results": {"notes": ["Through its 3 N and 3 I, Eu shares edges with 9 Eu, and corners with 3 Eu (Eu–I–Eu 180°). That count leaves out B.", "The formation energy is relative to distorted bcc Eu (antiferromagnetic in r²SCAN), α-rhombohedral B, N₂ molecules and solid I₂.", "The crystal lies 12 meV per atom above another structure of this formula, one from the Materials Project in space group P2_1/m. That structure has a formation energy of −1.476 eV per atom and 22.9 Å³ per atom, and is listed with 24 atoms in its primitive cell. On its own mesh of k-points, that structure's gap is 0.4 eV in r²SCAN (a full calculation may find another magnetic order, and a gap that differs by about 1 eV). The Materials Project or the COD lists a sample in that space group.", "The magnetic order is undecided, since the lowest states are too close to rank with confidence.", "The band gap is indirect, from a point near k = (0.23, 0.23, 0) to Γ. Both edges of the gap belong to the majority spin. The least direct gap within one spin lies at Γ. r²SCAN puts europium's filled 4f states too high, so the real gap may be much wider than r²SCAN's. Here k is in the reciprocal axes of the conventional cell."]}, "run_times": {"relaxation_and_ground_state": ["The learned potential PET-OMat, first guess at the structure, which DFT may not use (6 atoms): 11 s on 4 vCPUs (AMD EPYC).", "r²SCAN single point, 14 runs (spin-polarised): from 8 s (6 atoms, 144 k-points, light settings) to 31 s (6 atoms, 392 k-points) on 4 vCPUs (Intel Xeon), summing to 3.7 min.", "r²SCAN single point (24 atoms, 36 k-points, spin-polarised, light settings): 15 s on 16 vCPUs (Intel Xeon).", "r²SCAN relaxation (6 atoms, 196 k-points, spin-polarised, 5 steps): 26 s on 4 vCPUs (Intel Xeon).", "r²SCAN single point with band energies (6 atoms, 392 k-points, bands at 105 k-points, spin-polarised): 14 s on 16 vCPUs (Intel Xeon).", "r²SCAN single point with band energies, 2 runs (6 atoms, bands at 14 k-points, spin-polarised): 17 s (100 k-points) and 23 s (392 k-points) on 4 vCPUs (Intel Xeon).", "r²SCAN+SOC single point with band energies (6 atoms, 100 k-points, bands at 14 k-points): 33 s on 4 vCPUs (Intel Xeon).", "r²SCAN+SOC single point with band energies (6 atoms, 100 k-points, with a search for the band edges over many further k-points): 13 s on 16 vCPUs (Intel Xeon).", "Together these used 33 vCPU-minutes."]}}